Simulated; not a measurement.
{"formula": "Ca2CoNi2As3", "space_group": "Immm", "property": "relaxed structure and formation energy", "method": {"name": "r²SCAN", "program": "dft", "known_error": "On magnetic metals in our tests, it missed measured formation enthalpies by 0.08 eV per atom and volumes by 2% on average. Its competing phases and elements may have used any of our builds. Put on one zero, their energies agreed within 0.13 meV per atom in nine of ten, but about one magnetic run in fifty ended in another state."}, "notes": ["A learned potential took the relaxation's first steps, and DFT finished it. No distortion of lower symmetry was looked for, except any that an order of spins or orbitals brings, so the crystal may be unstable against one.", "The hull is built from a list of measured and predicted phases of these elements, in the same method. Most of those were relaxed by a learned potential and then loosely by DFT, which in a few left the potential's cell as it was.", "In our tests the cohesive energies of 22 transition metals missed by 0.4 eV per atom on average, and a compound carries its elements' errors in proportion.", "The states at the Fermi level are averaged over about 0.1 eV.", "A label such as Ca1 counts that element's sites, in the structure's order.", "Our list of phases has no other structure of this formula, so none was compared.", "r²SCAN puts the magnetic metals Cr, Fe and Co too low in energy beside many of their compounds, so one that has been made can seem unstable, most of all where that element is among its competing phases. In our tests, the formation energies of CoSb, Co₂P, Zr₂Co, HfCo₂, FeGe, FeSi and Cr₃Si lay about 0.1 to 0.2 eV per atom above measured ones, but those of Pt's alloys with Cr or Fe (CrPt₃, FePt, FePt₃ and Fe₃Pt) lay about as far below.", "r²SCAN can give a metal moments that are too large, or that the real one lacks, and can choose the wrong order."], "caution": "Some of these results are doubtful; see the notes after them.", "values": {"formation_energy_eV_per_atom": -0.735, "energy_above_hull_meV_per_atom": 41, "cohesive_energy_eV_per_atom": 4.09, "band_gap_eV": 0.0, "states_at_fermi_level_per_eV_per_atom": 0.49, "unenhanced_sommerfeld_coefficient_mJ_per_K2_per_mol_of_atoms": 1.15, "density_g_per_cm3": 5.82, "volume_Å3_per_atom": 17.18, "magnetic_order": "ferromagnetic", "kind_of_order_is_decided_in_this_method": false, "net_moment_μB_per_formula_unit": 0.69, "dimensions_of_bonding": 3, "is_polar": false, "nearest_neighbours_Å": {"Ni–As": 2.25, "Co–As": 2.3, "Ca–As": 3.01, "Ca–Ni": 3.08}, "neighbours": {"Ca1": "6 As (4 at 3.01 and 2 at 3.03 Å) and 8 Ni (4 at 3.10 and 4 at 3.16 Å) [CaAs₆ trigonal prism]", "Ca2": "2 Ni at 3.08 Å, 8 As (4 at 3.13 and 4 at 3.14 Å) and 4 Co (2 at 3.20 and 2 at 3.24 Å) [distorted CaAs₈ cube; 1 more As at 3.68 Å]", "Co": "4 As (2 at 2.30 and 2 at 2.32 Å), 4 Co at 2.83 Å and 4 Ca (2 at 3.20 and 2 at 3.24 Å) [CoAs₄ tetrahedron, angles 105 to 121°]", "Ni1 and Ni2": "4 As at 2.45 Å, 4 Ni at 2.83 Å and 4 Ca at 3.16 Å", "Ni3": "3 As (2 at 2.25 and 1 at 2.29 Å) and 6 Ca (2 at 3.08 and 4 at 3.10 Å) [NiAs₃ trigonal plane]", "As1": "5 Ni (1 at 2.29 and 4 at 2.45 Å) and 4 Ca at 3.01 Å", "As2": "2 Ni at 2.25 Å (126° apart), 1 As at 2.69 Å and 6 Ca (2 at 3.03 and 4 at 3.13 Å)", "As3": "4 Co (2 at 2.30 and 2 at 2.32 Å), 1 As at 2.69 Å and 4 Ca at 3.14 Å"}, "shortest_distances_of_other_pairs_Å": {"Ca–Ca": 4.0}, "lowest_mixture_of_other_formulas": [{"formula": "CaNi2As2", "space_group": "I4/mmm", "share_of_atoms": 0.625, "formation_energy_eV_per_atom": -0.726, "structure_is_from": "the Materials Project"}, {"formula": "CaAs", "space_group": "P-62m", "share_of_atoms": 0.25, "formation_energy_eV_per_atom": -1.288, "structure_is_from": "the Materials Project"}, {"formula": "Co", "share_of_atoms": 0.125}], "energy_above_that_mixture_meV_per_atom": 41}, "structure": {"cell": {"a": 3.999, "b": 4.007, "c": 34.305}, "sites": [["Ca", "4i", 0, 0, 0.0713], ["Ca", "4j", 0.5, 0, 0.3236], ["Co", "4i", 0, 0, 0.2507], ["Ni", "2b", 0, 0.5, 0.5], ["Ni", "2d", 0.5, 0, 0.5], ["Ni", "4i", 0, 0, 0.3919], ["As", "4i", 0, 0, 0.4587], ["As", "4j", 0.5, 0, 0.1378], ["As", "4j", 0.5, 0, 0.2162]], "relaxed_in": "r²SCAN", "before_relaxation": {"source": "a calculated one, made by putting other elements into a structure from the Materials Project or the Crystallography Open Database and relaxing it with the learned potential PET-OMat", "space_group": "Immm", "cell": {"a": 4.013, "b": 4.025, "c": 34.554}, "sites": [["Ca", "4i", 0, 0, 0.072], ["Ca", "4j", 0.5, 0, 0.3239], ["Co", "4i", 0, 0, 0.2503], ["Ni", "2b", 0, 0.5, 0.5], ["Ni", "2d", 0.5, 0, 0.5], ["Ni", "4i", 0, 0, 0.3918], ["As", "4i", 0, 0, 0.4587], ["As", "4j", 0.5, 0, 0.139], ["As", "4j", 0.5, 0, 0.2157]]}}, "notes_on_the_results": {"notes": ["Through its 6 As, Ca1 shares faces with 2 Ca, edges with 4 Ca and 8 Ni, and corners with 8 Ca (Ca–As–Ca 138 to 140°) and 8 Ni. Through its 8 As, Ca2 shares faces with 4 Ca, edges with 6 Ca, 4 Co and 2 Ni, and corners with 4 Ca, 8 Co and 4 Ni. Through its 4 As, Co shares edges with 4 Ca and 4 Co, and corners with 8 Ca and 4 Co (Co–As–Co 119 to 121°). Through their 4 As, Ni1 and Ni2 each share edges with 4 Ca and 6 Ni, and corners with 8 Ca and 4 Ni (Ni–As–Ni 125°). Through its 3 As, Ni3 shares edges with 6 Ca, and corners with 4 Ca and 6 Ni (Ni–As–Ni 125 to 126°).", "The formation energy is relative to fcc Ca, ferromagnetic fcc Co (lower in r²SCAN than its usual form), ferromagnetic fcc Ni and black As (not its usual form).", "The magnetic order is undecided, since the lowest states are too close to rank with confidence."]}, "run_times": {"relaxation_and_ground_state": ["The learned potential PET-OMat, first guess at the structure, which DFT may not use (16 atoms): 9 s on 4 vCPUs (AMD EPYC).", "r²SCAN single point, 7 runs: from 18 s (16 atoms, 121 k-points, light settings) to 4.7 min (32 atoms, 200 k-points, spin-polarised) on 4 vCPUs, summing to 11 min.", "r²SCAN single point, 6 runs (spin-polarised): from 13 s (16 atoms, 140 k-points, light settings) to 2.3 min (32 atoms, 200 k-points) on 16 vCPUs, summing to 7.1 min.", "r²SCAN single point (32 atoms, 100 k-points, spin-polarised, light settings): 5 s on one H100 GPU.", "r²SCAN relaxation, 2 runs (spin-polarised): 92 s (16 atoms, 160 k-points, 5 steps) and 3.4 min (32 atoms, 80 k-points, 8 steps) on 16 vCPUs.", "r²SCAN single point (16 atoms, 121 k-points, spin-polarised, light settings): 8.5 min on 4 vCPUs (Intel Xeon Platinum 8375C).", "r²SCAN single point, 5 runs (spin-polarised, light settings): from 39 s (32 atoms, 100 k-points) to 37 min (64 atoms, 60 k-points) on 16 vCPUs, summing to 43 min.", "r²SCAN single point (32 atoms, 70 k-points, spin-polarised, light settings): 5.5 min on 32 vCPUs (AMD EPYC).", "r²SCAN single point, with its SCF unconverged (32 atoms, 70 k-points, spin-polarised, light settings): 4.4 min on 16 vCPUs (AMD EPYC).", "r²SCAN single point with band energies (32 atoms, 200 k-points, bands at 128 k-points, spin-polarised): 10 s on one H100 GPU.", "Together these used 20 vCPU-hours and 15 s of an H100."]}}